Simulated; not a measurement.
{"formula": "OsSb2", "space_group": "Pnnm", "property": "relaxed structure and ground state", "method": {"name": "PBE0", "program": "dft", "in_general": "The crystal is relaxed with density functional theory in a plane-wave PAW code, using PBE0, a hybrid functional with a quarter of exact exchange, with spin. DFT starts from a learned potential's guess (PET-MAD or PET-OMat) where that lies near the starting structure, and from the starting structure too where the guess goes far. A few collinear magnetic orders are tried wherever a moment survives, and the relaxation keeps the starting symmetry unless such an order lowers it. All this is at 0 K, for perfectly ordered crystals, without zero-point energy, spin–orbit coupling, a Hubbard U or long-range dispersion forces. Here r²SCAN relaxes each crystal first and searches its magnetic orders. PBE0 then relaxes it again on a coarser k-mesh, and its energy is corrected to the usual mesh by the change that r²SCAN shows between the two. In HSE06, where we tested it, that leaves an error of about 2 meV per atom in an insulator, and up to 20 in a metal. Where both functionals give a crystal no moments and a gap of over 0.15 eV, and r²SCAN shows that the coarser mesh displaces its structure, that is corrected in the same way."}, "structure": {"cell": {"a": 5.94, "b": 6.692, "c": 3.207}, "sites": [["Os", "2a", 0, 0, 0], ["Sb", "4g", 0.1809, 0.3591, 0]], "relaxed_in": "PBE0", "starting_structure": "a measured one from the Crystallography Open Database", "before_relaxation": {"space_group": "Pnnm", "cell": {"a": 5.938, "b": 6.696, "c": 3.204}, "sites": [["Os", "2a", 0, 0, 0], ["Sb", "4g", 0.1804, 0.3589, 0]]}}, "values": {"volume_Å3_per_atom": 21.25, "density_g_per_cm3": 11.3, "formation_energy_eV_per_atom": -0.195, "band_gap_eV": 1.47, "least_direct_gap_eV": 2.1, "magnetic_order": "none"}, "measured": ["Measured at 298 K: a = 5.938 Å, b = 6.696 Å and c = 3.204 Å (Bugaris et al., Inorganic Chemistry, 2014; COD 4340967). The relaxed volume is 0.1% larger. In the measured cell, the relaxed fractional coordinates put every atom within 0.01 Å of its measured place."], "notes_on_the_results": {"notes": ["Relaxed OsSb₂: space group Pnnm, 6 atoms in the primitive cell, 21.25 Å³ per atom, 11.30 g/cm³", "Neighbours: Os has 6 Sb (2 at 2.63 and 4 at 2.66 Å) and 2 Os at 3.21 Å. Sb has 3 Os (1 at 2.63 and 2 at 2.66 Å) and 3 Sb (1 at 2.86 and 2 at 3.21 Å).", "Formation energy: −0.195 eV per atom, from hcp Os (space group P6_3/mmc) and rhombohedral Sb (space group R-3m).", "Magnetism: no moments. No lower state with moments came from a search in r²SCAN, or from a start with high spins in PBE0.", "r²SCAN had relaxed the crystal to 21.68 Å³ per atom.", "Band gap (PBE0): 1.47 eV, indirect, from the zone-boundary point k = (0.5, 0.5, 0.5) to a point near k = (0, 0, 0.25). The least direct gap is 2.10 eV, at a point near k = (0, 0.23, 0.26). On this structure r²SCAN's gap is 0.52 eV, and its least direct gap is 0.98 eV. Here k is in the reciprocal axes of the conventional cell."]}, "run_times": {"this_calculation": ["r²SCAN single point, 5 runs (6 atoms): from 5 s (72 k-points) to 13 s (384 k-points) on 4 vCPUs (Intel Xeon), summing to 43 s.", "r²SCAN relaxation (6 atoms, 144 k-points, 8 steps): 9 s on 4 vCPUs (Intel Xeon).", "PBE0 single point, 3 runs (6 atoms): from 10 s (108 k-points) to 24 s (72 k-points, spin-polarised) on 16 vCPUs (AMD EPYC), summing to 46 s.", "PBE0 single point (6 atoms, 72 k-points, spin-polarised): 65 s on 16 vCPUs (Intel Xeon).", "PBE0 relaxation (6 atoms, 72 k-points, 8 steps): 38 s on 16 vCPUs (AMD EPYC).", "r²SCAN single point with band energies, 3 runs (6 atoms, 168 k-points): from 9 s (bands at 10 k-points) to 11 s (bands at 166 k-points) on 4 vCPUs (Intel Xeon), summing to 30 s.", "PBE0 single point with band energies (6 atoms, 108 k-points, bands at 8 k-points): 17 s on 16 vCPUs (AMD EPYC).", "Together these used 50 vCPU-minutes."]}}